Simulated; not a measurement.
{"formula": "SrMgPd4Sb2", "space_group": "R-3m", "property": "optical response and colour of a metal", "method": {"name": "r²SCAN", "program": "dft", "known_error": "In our tests on 21 metals, its reflectance near 633 nm missed the measured one by 4 percentage points in the median, but by 19 to 28 in copper, TiN and AuAl₂, and in an earlier test by 38 in VN."}, "notes": ["The spectrum is that of independent particles, without local fields or spin–orbit coupling. The free electrons' damping isn't calculated, but taken as 0.1 eV. The transitions between bands are smeared by 0.1 eV, and their lifetimes, which would smooth peaks and dips, are left out.", "A reflectance is a flat surface's at normal incidence, and the colour is that of its mirror reflection in daylight. They and ε are means over polarisations. The film is free-standing and has that mean ε, and the sunlight is AM1.5G. The sphere is far smaller than the wavelength, and a value for a range is a mean over photon energy. The dip is the lowest clear local minimum from 390 to 750 nm, and its place is only rough.", "The lowest plasmon is taken as the first energy at which ε₁ rises through zero with an ε₂ under 2, or under 5 if that zero is sharp. The strongest peak of energy loss can lie far higher. Over 8 eV ε₁ often grazes zero, so the plasmon can be many eV wide, and another zero could have counted. Its energy hasn't been tested against measurement."], "values": {"unscreened_plasma_energy_of_free_electrons_eV": 4.51, "least_unscreened_plasma_energy_over_polarisations_eV": 1.73, "polarisation_of_plasmon_and_onset": "across c", "lowest_plasmon_eV": 12.04, "interband_onset_eV": null, "reflectance_percent": {"450 nm": 38, "550 nm": 58, "633 nm": 54, "650 nm": 54}, "permittivity_at_633_nm": {"ε1": 0.61, "ε2": 16}, "dip_in_reflectance": {"wavelength_nm": 660, "reflectance_percent": 54}, "interband_ε2": {"0.5 eV": 21, "0.75 eV": 19, "1 eV": 18, "1.25 eV": 19, "1.5 eV": 17, "2 eV": 16, "3 eV": 6.3, "5 eV": 5.6}, "colour_CIELAB": {"L*": 79, "a*": -7, "b*": 17, "C*": 19}, "sunlight_absorbed_by_an_opaque_piece_percent": 43, "daylight_through_a_10_nm_film_percent": 32, "width_of_hyperbolic_range_eV": 0.43, "absorption_of_a_small_sphere_in_water_um2_per_um3": {"400 to 700 nm": 27, "700 to 1350 nm": 6.1}, "mean_interband_ε2_from_800_to_2500_nm": 18}, "structure": {"cell": {"a": 4.531, "c": 27.408}, "sites": [["Sr", "3a", 0, 0, 0], ["Mg", "3b", 0, 0, 0.5], ["Pd", "6c", 0, 0, 0.1398], ["Pd", "6c", 0, 0, 0.4075], ["Sb", "6c", 0, 0, 0.243]], "relaxed_in": "r²SCAN", "starting_structure": "a calculated one from the Alexandria database"}, "ground_state": {"method": "r²SCAN", "program": "dft", "energy_above_hull_meV_per_atom": 75, "magnetic_order": "none"}, "notes_on_the_results": {"notes": ["The free electrons' plasma energy is 4.51 eV (5.4 across c and 1.7 along c). The plasmon is given for light polarised across c, where the crystal conducts best. That polarisation's ε₁ first rises through zero at 2.73 eV, but with an ε₂ of 5.1 that is too damped to count as a plasmon. The lowest zero that is sharp, or has little loss, is the plasmon at 12.04 eV.", "Up to 8 eV, the mean ε₂ of the transitions between bands has local peaks of 8.8 at 4.1 eV and 5.9 at 7.3 eV. For light polarised across c, the ε₂ of the transitions between bands is already over 1 at 0.3 eV, the lowest energy that is looked at, so no onset is given. A clear window, in which it stays under 1 just above the plasmon, is looked for only where the plasmon lies under 5 eV.", "At 633 nm, by axis, ε is −5.1 + 12i across c and 12 + 23i along c. Depending on the polarisation, it reflects 56% across c and 51% along c, a contrast of 5 points.", "Between 0.5 and 5 eV, a small sphere of it in water absorbs with its most prominent peak at 2.59 eV, where its cross-section for each volume is 40 μm² per μm³ and ε is −2.0 + 5.1i for the polarisation that absorbs most. By 5 eV that cross-section has risen further, to 69. The sphere's plasmon needs ε₁ near −3.5 and a small ε₂.", "From 0.50 eV to 0.93 eV the crystal is hyperbolic: ε₁ is negative for one polarisation and positive for another, and in both larger in size than ε₂. The loss matters least at 0.68 eV, where ε is −50 + 29i across c and 18 + 14i along c. Its lower end is set by the positive ε₁, and just beyond it ε is 12 + 12i along c. Its upper end is set by the negative ε₁, and just beyond it ε is −24 + 24i across c."]}, "run_times": {"this_property": ["r²SCAN single point with independent-particle optics (8 atoms, 400 k-points, 134 bands, k·p interpolation between the k-points): 1.7 min on 4 vCPUs (AMD EPYC)."]}}